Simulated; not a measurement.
{"formula": "NaP15", "space_group": "P-1", "property": "orbital make-up of the electronic states", "method": {"name": "r²SCAN+rVV10, with Löwdin's projections of the states", "program": "our DFT code", "known_error": "In our tests on 61 crystals, our DFT code and VASP agreed within 0.05 eV on a centre and 1 point on a share nine times in ten, but another choice of orbitals often changes a share by 10 to 60% of itself, and typically moves a centre by 0.1 eV, or by 0.3 for an early metal's d and 0.7 for a metal's p."}, "notes": ["Our DFT code projects the states on free atoms' orbitals, made orthogonal by Löwdin's method, and our own script averages over energy, so counts and shares are approximate.", "A shell's centre is the mean energy of the middle 80% of its filled states, over all its element's atoms, and its marks are the means around their 10% and 90% points. Its count includes its share of the bonds, so a formally empty shell has one too.", "Energies are from the valence-band top, and states are counted down to −17 eV. A shell may have gaps between its marks, so its centre is a mean and needn't be a level. Weight in a distant band can pull a mark far out, and the centre too.", "The shares of the highest filled and the lowest empty state are means over any states that are degenerate with them. Those within 0.3 eV can differ, since a flatter band nearby can outweigh that state.", "The rest of the states lies in shells that aren't named, such as most elements' outer s, or in no orbital, as between the atoms. Most metals' empty p shells aren't projected on, so their neighbours' counts and shares take in part of that weight.", "The remaining notes are on the crystal's structure and ground state.", "The gap in r²SCAN+rVV10 is typically 20 to 30% too narrow, by our tests."], "structure": {"cell": {"a": 6.965, "b": 9.101, "c": 11.546, "alpha": 92.58, "beta": 100.03, "gamma": 106.96}, "sites": [["Na", "2i", 0.2109, 0.2113, 0.4985], ["P", "2i", 0.0122, 0.3392, 0.9037], ["P", "2i", 0.0221, 0.4446, 0.3361], ["P", "2i", 0.0193, 0.9013, 0.1614], ["P", "2i", 0.1073, 0.9133, 0.3515], ["P", "2i", 0.1054, 0.758, 0.7959], ["P", "2i", 0.2147, 0.5945, 0.2312], ["P", "2i", 0.2582, 0.4796, 0.6703], ["P", "2i", 0.2859, 0.8635, 0.6662], ["P", "2i", 0.3074, 0.9883, 0.0942], ["P", "2i", 0.3119, 0.4533, 0.8631], ["P", "2i", 0.3382, 0.6885, 0.9326], ["P", "2i", 0.3487, 0.8082, 0.3556], ["P", "2i", 0.3765, 0.2377, 0.1354], ["P", "2i", 0.4656, 0.0804, 0.7726], ["P", "2i", 0.4937, 0.7152, 0.6716]], "relaxed_in": "r²SCAN+rVV10", "starting_structure": "a calculated one from the Materials Project"}, "values": {"filled_shells": {"P 3p": {"electrons_per_atom": 3.4, "centre_eV": -3.8, "lower_mark_eV": -9.9, "upper_mark_eV": -0.8}}, "shares_within_0.3_eV_of_the_valence_band_top_percent": {"P 3p": 94, "the rest": 6}, "shares_within_0.3_eV_of_the_conduction_band_bottom_percent": {"P 3p": 75, "the rest": 25}, "shares_of_the_highest_filled_state_percent": {"P 3p": 95, "the rest": 5}, "shares_of_the_lowest_empty_state_percent": {"P 3p": 75, "the rest": 25}}, "ground_state": {"method": "r²SCAN+rVV10", "program": "our DFT code", "energy_above_hull_meV_per_atom": 0, "magnetic_order": "none"}, "run_times": {"this_property": ["Our DFT code, r²SCAN+rVV10 single point with density of states (32 atoms, 36 k-points, 315-point k-mesh for the density of states): 1.8 min on 16 vCPUs (AMD EPYC)."]}}